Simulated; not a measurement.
{"property": "capture of carriers at a defect's level", "host": "monoclinic HfO₂", "formula": "HfO2", "space_group": "P2_1/c", "defect": "N on a site of O next to Ti on a site of Hf", "symbol": "N_O–Ti_Hf", "level": "(+2/+1)", "lies_on": "site 2 of O's 2 kinds (3 Hf at a mean 2.08 Å in the crystal)", "method": "Every value is calculated by DFT, and not measured, in our plane-wave PAW DFT code. Each is under its method's name: the screened hybrid HSE06; DD-r²SCAN, which is r²SCAN with a share of 1/ε∞ = 0.22 of unscreened exact exchange; the middle-range hybrid HISS; or plain r²SCAN, whose gap is too narrow. The cell has 144 sites, on r²SCAN's lattice, with one mean-value k-point and smooth cutoffs centred on 510 eV (HSE06 and HISS) and 540 eV (DD-r²SCAN and r²SCAN). Each charge's start came from a search of many sites, shapes and spins in r²SCAN and HSE06, on an earlier build. HSE06 relaxed those starts. To find two states that a downhill path joins, one charge's structure is then given the other charge and relaxed. Each method relaxed both states at those spins, and followed each along the line through the minima, with closed shells kept unpolarised. Lower electronic states were searched for at both minima's structures, and not at the other points. The points take a looser SCF tolerance than the default, which moved a test's energy by under 0.2 meV. Where the carrier leaves its orbital on the defect, the difference of the two curves is extended as a straight line. Levels have Kumagai and Oba's correction (Phys. Rev. B 89, 195205), and count from that method's own band edges. The ions beyond the cell are added, as a second vibration that a point charge displaces, to the relaxation energies, Huang–Rhys factors, light, barriers and cross-sections. Cross-sections follow Alkauskas, Yan and Van de Walle (Phys. Rev. B 90, 075202), on each method's anharmonic curves. All take HSE06's electron–phonon coupling with the bands within 26 meV of the edge, uncorrected for the cell's charge, and a point charge's Sommerfeld factor at HSE06's harmonic mean mass. That analysis is by our own code. There is no spin–orbit coupling, dispersion term, vibrational entropy or narrowing of the gap by vibrations.", "lab_check": {"result": "This kind missed most of the marks that were set before it was compared with measurements. Only its levels passed. The figures are HSE06's, mostly for Si, Ge and GaN, and no gate oxide or silicon nitride was checked.", "levels": "Passed in HSE06 and DD-r²SCAN, and missed in the other two. 55 of 57 were found, and missed by 0.13 eV on average (10% of the gap), and by up to 0.67. DD-r²SCAN's missed by 0.13, HISS's by 0.18 and r²SCAN's by 0.28. Differences within a host missed by 0.14 eV, which is 90% of their mean size, though those over 0.2 eV had the right sign in 93% of pairs. The only three in oxides (Ga₂O₃ and ZnO) were all about 0.4 eV too shallow (34 to 71% of their depth). HSE06's gaps of GaN and AlN are 8% too narrow, and the other hybrids' 5 to 16% too wide. Oxides' gaps may be further off.", "relaxation_energies": "Missed. 20 were too large by 0.17 eV on average (53% of the measured mean), as an offset and not a factor, and the other hybrids' were larger still. In GaN about 0.07 eV of that comes from how the measured ones are defined. Changes within a host were good to 28%, and those over 0.1 eV had the right sign in 96% of pairs. Ten phonon energies were 37% too low, largely as they leave out the ions beyond the cell.", "light": "Missed. All 16 energies were too low, by 0.45 eV on average (17%; DD-r²SCAN's missed by 12% and HISS's by 11%) and by up to 1.3 in ZnO, though changes over 0.2 eV within a host all had the right sign. Ten widths in GaN were within 11% on average, but their order was unreliable.", "cross_sections": "Missed badly. 30 of 44 got a value. The 16 that release under three times their relaxation energy were off by a median factor of 10, and by up to 10⁵. The other 14 were off by a median factor of about 6,000, and by up to 10¹⁰ or more, nearly all too low, as were all 7 at attractive centres.", "barriers": "Missed. The cross-sections' own had a value for only 11, which missed by 0.02 eV on average, or as much as their size. Of the 16 classical barriers on the curves, 8 were under 0.1 eV, and the rest were 0.12 to 2.3 eV. So a high barrier or a small cross-section here doesn't show that the real capture is slow."}, "known_error": "A random sample, of 69 levels of 25 defects, was repeated in HSE06 in a cell about twice as large, at one k-point. In gaps over 2 eV the levels moved by 0.3% of the gap on average, the relaxation energies by 1.5% of their mean and the barriers by 5% of theirs. In narrower gaps those were 1.3%, 7% and 27%, the last mostly in a few cases. Cross-sections typically moved under twofold, but at worst by over 10⁵ (in Ge). By the later, fuller set of those repeats, about one in nine distances between the minima, and one in seven Huang–Rhys factors, moved by 10% or more. Searching 26 crossings in all coordinates changed their barriers by about 20% of their mean, and lowered 5 by over 0.1 eV. In a small cell, VASP's HSE06 repeated 172 sums of the two relaxation energies to 0.3% of their mean in the wider gaps, and to 0.5% in the narrower. In one more it ended in another electronic state, and was 55% higher. A barrier that rests on an extended curve is rough. Searching 61 defects again, with three times the random moves, found a lower state at 7 of their 183 stable charges (4%).", "definitions": "Q is the mass-weighted distance along the straight line from the higher charge's minimum (x = 0) to the lower's (x = 1). A charge's relaxation energy is its energy at the other's structure above its own minimum. Its phonon energy is from the cell's curvature along Q about that minimum, and its Huang–Rhys factor counts the phonons in its relaxation. A barrier on the curves is the least classical energy at which the two states meet, with the carrier at its band's edge. Tunnelling or a crossing off the line can make a real activation energy far lower, and a repulsive centre's field adds to it. Marcus's is (released − λ)²/4λ, for the mean relaxation energy λ, where the two are within twofold. A capture is inverted if it releases more than the final charge's relaxation energy. Light's energies are vertical ones, between the level and that band's edge. They're given where they lie in the gap and both charges keep the carrier on the defect, and don't show that it glows. A width is at half height, for a Gaussian. It takes one vibration along the line for all those in the cell, and so is narrower than they would give wherever soft and stiff ones both take part. A cross-section is for direct capture by many phonons alone, into one final structure, and is the coefficient over √(3kT/m), with the density-of-states mass. It leaves out capture through excited or hydrogen-like states, other vibrations, Auger capture and light, so a real one can be far larger. The carrier is taken to be in its band, though many oxides trap holes by themselves. A host's atom between the sites, with an empty site beside it, has sometimes just swung aside by about 1 Å, with its bonds whole. A small v is a vacancy.", "notes_with_values_in_HSE06_unless_they_name_another_method": ["In this host HSE06 traps a hole with no defect, about 0.11 eV from its band's edge. So a defect binds one only by as much as its level is deeper than that.", "Some of these results are doubtful; see the notes after them."], "band_gap_eV": {"HSE06": 5.72, "DD-r²SCAN": 6.58, "HISS": 6.58, "r²SCAN": 4.59}, "level_above_valence_band_eV": {"HSE06": 2.05, "DD-r²SCAN": 2.55, "HISS": 2.65, "r²SCAN": 1.29}, "distance_between_the_minima_u½Å": {"HSE06": 2.39, "DD-r²SCAN": 2.42, "HISS": 2.4, "r²SCAN": 2.38}, "longest_move_of_an_atom_Å": {"HSE06": 0.14, "DD-r²SCAN": 0.15, "HISS": 0.15, "r²SCAN": 0.13}, "part_of_each_relaxation_energy_from_ions_beyond_the_cell_eV": 0.28, "states": [{"charge": 2, "net_spin_μB": 1, "structure_in_HSE06": "One N lies 0.89 Å from a 3-fold site of O, with 1 O at 1.36 Å, 1 Ti at 2.01 Å and 1 Hf at 2.34 Å. One Ti lies on a 7-fold site of Hf, with 6 O at 1.91 to 2.25 Å and 1 N at 2.01 Å. Those two atoms are 2.01 Å apart.", "relaxation_energy_eV": {"HSE06": 1.3, "DD-r²SCAN": 1.35, "HISS": 1.42, "r²SCAN": 1.17}, "phonon_energy_meV": {"HSE06": 39, "DD-r²SCAN": 39, "HISS": 41, "r²SCAN": 37}, "Huang_Rhys_factor": {"HSE06": 30.0, "DD-r²SCAN": 31.0, "HISS": 31.0, "r²SCAN": 27.0}}, {"charge": 1, "net_spin_μB": 0, "structure_in_HSE06": "One N lies 0.81 Å from a 3-fold site of O, with 1 O at 1.46 Å, 1 Ti at 1.86 Å and 1 Hf at 2.26 Å. One Ti lies on a 7-fold site of Hf, with 1 N at 1.86 Å and 6 O at 2.01 to 2.15 Å. Those two atoms are 1.86 Å apart.", "relaxation_energy_eV": {"HSE06": 1.3, "DD-r²SCAN": 1.34, "HISS": 1.38, "r²SCAN": 1.2}, "phonon_energy_meV": {"HSE06": 39, "DD-r²SCAN": 39, "HISS": 41, "r²SCAN": 37}, "Huang_Rhys_factor": {"HSE06": 29.0, "DD-r²SCAN": 30.0, "HISS": 30.0, "r²SCAN": 28.0}}], "electron_capture": {"reaction": "N_O–Ti_Hf(+2) + e⁻ → N_O–Ti_Hf(+1)", "centre": "attractive", "energy_released_eV": {"HSE06": 3.67, "DD-r²SCAN": 4.03, "HISS": 3.92, "r²SCAN": 3.29}, "Marcus's_barrier_eV": {"HSE06": 1.08, "DD-r²SCAN": 1.34, "HISS": 1.14, "r²SCAN": 0.93}, "emitted_light_eV": {"HSE06": 2.37, "DD-r²SCAN": 2.69, "HISS": 2.54, "r²SCAN": 2.09}, "its_width_at_0_K_eV": {"HSE06": 0.58, "DD-r²SCAN": 0.59, "HISS": 0.6, "r²SCAN": 0.56}, "absorbed_light_that_frees_the_carrier_eV": {"HSE06": 4.97, "DD-r²SCAN": 5.38, "HISS": 5.34, "r²SCAN": 4.47}, "doubts_on_the_cross_section": "An attractive centre often captures much faster through its hydrogen-like states.", "direct_multiphonon_cross_section_at_300_K_cm²": {"HSE06": 1.3e-24, "DD-r²SCAN": "under 1e-24", "HISS": "under 1e-24", "r²SCAN": 7.7e-23}, "in_HSE06": {"coupling_eV_per_u½Å": 0.015, "coupling_taken_at": "N_O–Ti_Hf(+1)", "Sommerfeld_factor_at_300_K": 21.0, "coefficient_at_300_K_cm³_per_s": 1.2e-17, "cross_section_cm²": {"150 K": "under 1e-24", "450 K": 3.4e-23}}}, "hole_capture": {"reaction": "N_O–Ti_Hf(+1) + h⁺ → N_O–Ti_Hf(+2)", "centre": "repulsive", "energy_released_eV": {"HSE06": 2.05, "DD-r²SCAN": 2.55, "HISS": 2.65, "r²SCAN": 1.29}, "barrier_rests_on_an_extended_curve_in": "DD-r²SCAN and r²SCAN", "barrier_on_the_curves_eV": {"r²SCAN": 0.0}, "Marcus's_barrier_eV": {"HSE06": 0.11, "DD-r²SCAN": 0.27, "HISS": 0.28, "r²SCAN": 0.0}, "emitted_light_eV": {"HSE06": 0.75, "DD-r²SCAN": 1.2, "HISS": 1.24, "r²SCAN": 0.12}, "its_width_at_0_K_eV": {"HSE06": 0.58, "DD-r²SCAN": 0.6, "HISS": 0.62}, "absorbed_light_that_frees_the_carrier_eV": {"HSE06": 3.35, "DD-r²SCAN": 3.89, "HISS": 4.04, "r²SCAN": 2.5}, "direct_multiphonon_cross_section_at_300_K_cm²": {"HSE06": 7.4e-19, "DD-r²SCAN": 1.5e-20, "HISS": 1.5e-20, "r²SCAN": 1.1e-17}, "its_range_among_the_hybrids_in_decades": 1.7, "in_HSE06": {"coupling_eV_per_u½Å": 0.02, "coupling_taken_at": "N_O–Ti_Hf(+2)", "Sommerfeld_factor_at_300_K": 0.0014, "coefficient_at_300_K_cm³_per_s": 4.9e-12, "cross_section_cm²": {"150 K": 5.5e-20, "450 K": 3.1e-18}, "its_activation_energy_near_300_K_eV": 0.1}}, "agreement_between_methods": {"the_level_lies": {"in the gap's lower half": "HSE06, DD-r²SCAN, HISS and r²SCAN"}, "the_lower_barrier_on_the_curves_is": {"the hole's": "HSE06, DD-r²SCAN, HISS and r²SCAN"}, "the_electron's_capture_is": {"inverted": "HSE06, DD-r²SCAN, HISS and r²SCAN"}, "the_hole's_capture_is": {"inverted": "HSE06, DD-r²SCAN, HISS and r²SCAN"}, "range_of_λ_among_the_hybrids_as_percent_of_its_mean": 7}, "atoms_in_HSE06": {"orbital_that_takes_the_carrier": "By Löwdin's projections at x = 0.5 and one k-point, which can make like atoms differ, it has 62% on N1 (mostly p), 9% on O1 (mostly p) and 8% on Ti1 (mostly d), and 1% on the half of the atoms that is furthest from the defect.", "bonds_and_near_distances_that_change_most_Å_from_+2_to_+1": ["O1–Ti1 2.254 → 2.096", "N1–Ti1 2.008 → 1.864", "O4–Ti1 1.994 → 2.126", "Hf2–N1 3.097 → 2.981", "O1–N1 1.357 → 1.462", "Ti1–O3 1.927 → 2.029"], "columns": "atom | place at x = 0, in Å from the defect's middle | move to x = 1, in Å | moments at x = 0 and 1, in μB | Bader charges likewise", "nearest_atoms": ["N1 | 0.62 -0.78 0.09 | -0.08 -0.06 -0.08 | 0.69 0.00 | -0.43 -0.82", "Ti1 | -0.62 0.78 -0.09 | 0.06 -0.13 0.00 | -0.01 0.00 | 2.35 2.30", "O1 | 0.51 -0.47 1.41 | -0.04 0.08 -0.01 | 0.14 0.00 | -0.88 -0.95", "O2 | -1.16 2.03 -1.44 | 0.02 -0.02 -0.01 | 0.00 0.00 | -1.34 -1.37", "O4 | -1.54 2.07 1.13 | -0.01 0.00 0.01 | 0.00 0.00 | -1.36 -1.38", "Hf1 | 2.50 -2.07 -0.43 | -0.08 0.04 0.02 | 0.02 0.00 | 2.74 2.75", "Hf2 | -0.12 -1.66 -2.78 | -0.01 0.00 0.01 | 0.01 0.00 | 2.75 2.75"]}, "curves_in_HSE06": {"columns": "x | Q in u½Å | the cell's energy in eV above its own minimum, of N_O–Ti_Hf(+2) | of N_O–Ti_Hf(+1). Brackets mark a point that the curve leaves out, as one charge's electrons are changing their state there or before it, and a dash one that wasn't obtained.", "points": ["-1.57 | -3.76 | 2.599 | 6.205", "-1.16 | -2.77 | 1.401 | 4.482", "-0.76 | -1.82 | 0.602 | 3.045", "-0.37 | -0.88 | 0.141 | 1.873", "0.00 | 0.00 | 0.000 | 1.012", "0.25 | 0.60 | 0.064 | 0.574", "0.50 | 1.20 | 0.257 | 0.257", "0.75 | 1.80 | 0.576 | 0.065", "1.00 | 2.39 | 1.020 | 0.000", "1.37 | 3.28 | 1.888 | 0.143", "1.75 | 4.19 | (2.828) | 0.605", "2.14 | 5.12 | – | 1.406", "2.54 | 6.08 | – | 2.606"]}, "host_crystal": {"primitive_cell_Å": ["5.1136 0.0000 -0.0068", "0.0000 5.1816 0.0000", "-0.8647 0.0000 5.2237"], "supercell_matrix": [[-1, 2, -1], [1, 2, 1], [2, -1, -1]], "nearest_image_Å": 12.4, "means_over_directions_in_r²SCAN": {"optical_permittivity": 4.55, "static_permittivity": 17.6, "mean_longitudinal_optical_phonon_meV": 83}, "masses_of_one_band_and_valley_in_HSE06": {"electron": {"density_of_states": 1.6, "harmonic_mean": 1.3}, "hole": {"density_of_states": 3.1, "harmonic_mean": 2.7}}}, "notes_on_the_results": {"notes_with_values_in_HSE06_unless_they_name_another_method": ["This N_O–Ti_Hf(+1) lies 0.11 eV above the lowest that was found at that charge, and so is metastable. The level between the two charges' lowest states is at 1.94 eV from the valence band's edge.", "N_O–Ti_Hf(+1) is never the lowest charge (a negative U), by at least 0.02 eV: +2 and -1 are equal at 1.92 eV from the valence band's edge, though their lowest states and its own aren't all on one kind of site."]}, "run_times": ["HSE06 relaxation and search for lower electronic states in our DFT code, 4 runs (144 atoms): 32 to 42 s each on one H100.", "HSE06 in our DFT code: both charges' relaxations, the points of both curves, and the searches for lower electronic states (144 atoms): 217 s on one H100.", "HSE06 relaxation of the perfect supercell, and band edges in the primitive cell, in our DFT code (144 atoms): 19 s on one H200.", "HSE06 electron–phonon couplings with the band edges in our DFT code (144 atoms): 165 s on one H100.", "DD-r²SCAN in our DFT code: both charges' relaxations, the points of both curves, and the searches for lower electronic states (144 atoms): 309 s on one H100.", "DD-r²SCAN relaxation of the perfect supercell, and band edges in the primitive cell, in our DFT code (144 atoms): 17 s on one H200.", "HISS in our DFT code: both charges' relaxations, the points of both curves, and the searches for lower electronic states (144 atoms): 320 s on one H100.", "HISS relaxation of the perfect supercell, and band edges in the primitive cell, in our DFT code (144 atoms): 49 s on one H200.", "r²SCAN in our DFT code: both charges' relaxations, the points of both curves, and the searches for lower electronic states (144 atoms): 1,142 s on 32 vCPUs (Intel Xeon 6975P-C).", "r²SCAN relaxation of the perfect supercell, and band edges in the primitive cell, in our DFT code (144 atoms): 20 s on 32 vCPUs (AMD EPYC)."]}